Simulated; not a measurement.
{"formula": "Y2HfNiCu2Al3", "space_group": "Amm2", "property": "Bader charges", "method": {"name": "r²SCAN, with Bader's analysis of the density", "program": "our DFT code", "known_error": "In our tests on over 100 crystals, our DFT code's and VASP's mean charges of an element differed by 0.01 e in the median, and by about 0.3 e at most, in perchlorates, where our DFT code's match a calculation with all the electrons."}, "notes": ["Sites are numbered by element in the order of the structure's list, and are given only where an element's atoms differ by 0.05 e or more.", "A Bader charge is not an oxidation state: in a salt it's usually smaller, and in an alloy it also counts how the atoms share the space.", "Our own script averages the atoms' charges, and gives any maximum of the density on a bond between two like atoms of a non-metal or metalloid to those atoms.", "Electrons between the atoms, as in an electride, count as an atom's unless the density has a maximum there.", "The values leave out spin–orbit coupling."], "values": {"mean_charges_e": {"Y": 1.59, "Hf": 1.4, "Ni": -2.89, "Cu": -1.81, "Al": 0.64}, "charges_of_unlike_sites_e": {"Al1": 0.57, "Al2": 0.68}, "mean_basin_volumes_Å3": {"Y": 15.4, "Hf": 16.3, "Ni": 25.2, "Cu": 22.9, "Al": 13.9}}, "structure": {"cell": {"a": 3.941, "b": 11.928, "c": 6.803}, "sites": [["Y", "4d", 0, 0.2055, 0], ["Hf", "2a", 0, 0, 0.39], ["Ni", "2a", 0, 0, 0.779], ["Cu", "4e", 0.5, 0.1565, 0.2987], ["Al", "2b", 0.5, 0, 0.032], ["Al", "4e", 0.5, 0.1136, 0.6722]], "relaxed_in": "r²SCAN", "starting_structure": "a calculated one from the Open Quantum Materials Database"}, "ground_state": {"method": "r²SCAN", "program": "our DFT code", "energy_above_hull_meV_per_atom": 43, "magnetic_order": "none"}, "run_times": {"this_property": ["Our DFT code, r²SCAN single point with Bader charges (9 atoms, 540 k-points): 56 s on 4 vCPUs (AMD EPYC)."]}}